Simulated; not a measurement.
{"formula": "K2AgCaCl5", "space_group": "Cmc2_1", "property": "refractive index and optical absorption", "method": {"name": "r²SCAN+rVV10 by independent particles, moved to HSE06's gap, without excitons, local fields, phonons or spin–orbit coupling", "program": "dft", "known_error": "In our tests on 54 crystals with direct gaps over 1.2 eV, it missed the refractive index measured below the gap by 3% on average, while Abbe numbers were about a quarter too high, and absorption near the edge was often only half the measured."}, "notes": ["The onsets rest on HSE06's gap, which is too narrow in such halides, and leave out excitons, which lower a real edge and so take back part of that error. In our tests on five, that gap lay from 1.5 eV under the measured edge of absorption to 0.3 above it.", "The remaining notes are on the crystal's structure and ground state.", "r²SCAN+rVV10 puts Cu's and Ag's filled d levels too high, so such a compound's gap is typically 1 to 2 eV too narrow, and can close."], "caution": "Some of these results are doubtful; see the notes after them.", "structure": {"cell": {"a": 4.129, "b": 17.732, "c": 12.926}, "sites": [["K", "4a", 0, 0.1075, 0], ["K", "4a", 0, 0.1294, 0.3807], ["Ag", "4a", 0, 0.4803, 0.2265], ["Ca", "4a", 0, 0.2079, 0.6746], ["Cl", "4a", 0, 0.0588, 0.6258], ["Cl", "4a", 0, 0.283, 0.0327], ["Cl", "4a", 0, 0.3053, 0.315], ["Cl", "4a", 0, 0.3604, 0.6863], ["Cl", "4a", 0, 0.4963, 0.915]], "relaxed_in": "r²SCAN+rVV10", "starting_structure": "a calculated one from the Alexandria database"}, "values": {"refractive_index_at_long_wavelengths": 1.69, "electronic_permittivity": 2.86, "refractive_index_at_589_nm": 1.71, "refractive_index_at_589_nm_by_polarisation": {"along a": 1.72, "along b": 1.71, "along c": 1.71}, "birefringence_at_long_wavelengths": 0.004, "birefringence_at_589_nm": 0.005, "abbe_number": 43, "onset_of_direct_absorption_at_1_per_μm_eV": 4.75, "onset_above_band_gap_eV": 0.13, "onset_of_direct_absorption_at_10_per_μm_eV": 6.64, "direct_absorption_at_589_nm_per_μm": 0, "efficiency_of_an_ideal_solar_cell_0.5_μm_thick_by_direct_absorption_percent": 0.0}, "ground_state": {"method": "r²SCAN+rVV10", "program": "dft", "energy_above_hull_meV_per_atom": 11, "magnetic_order": "none"}, "notes_on_the_results": {"notes": ["Every transition is moved up by 1.02 eV, which makes the least direct gap 4.61 eV, as in HSE06. That is also its band gap.", "The transition across r²SCAN+rVV10's least direct gap, at Γ, is weak: its Kane energy 2|p|²/m is 0.77 eV, as a mean over polarisations (2.3 along a, 0.00 along b and 0.00 along c). The first transition at that point whose mean Kane energy is 1 eV or more lies 1.69 eV higher.", "Some polarisation reaches 1 per μm at 4.63 eV, and at 5.48 eV all of them do, a spread of 0.85 eV. By axis, it is first reached at 4.63 eV along a, 5.48 eV along b and 4.92 eV along c.", "Up to 12 eV, the mean ε₂, smoothed by 0.1 eV, has peaks of 3.9 at 8.5 eV and 4.0 at 9.7 eV.", "Spin–orbit coupling, which is left out, narrows the band gap by 0.05 eV, and may move the onsets by as much.", "The remaining notes are on the crystal's structure and ground state.", "The crystal's relaxation moved far from the starting structure."]}, "run_times": {"this_property": ["HSE06 single point with band energies (18 atoms, 20 k-points, bands at 3 k-points): 55 s on 16 vCPUs (Intel Xeon).", "r²SCAN+rVV10 single point with independent-particle optics (18 atoms, 40 k-points, 20-point k-mesh for the optics, 178 bands, k·p interpolation between the k-points): 4.0 min on 4 vCPUs (Intel Xeon).", "r²SCAN+rVV10 single point with independent-particle optics (18 atoms, 40 k-points, 1 k-point for the optics, 53 empty bands): 2.0 min on 4 vCPUs (Intel Xeon).", "Together these used 39 vCPU-minutes."]}}